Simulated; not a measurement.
{"formula": "C24H16CoN10Se2", "space_group": "P-1", "property": "effective masses", "method": {"name": "r²SCAN+rVV10 without spin–orbit coupling or phonons, as the bare bands' conductivity masses, averaged over each edge's carriers at 300 K", "program": "The DFT code and BoltzTraP2 26.3.1"}, "notes": ["A carrier's mass is the harmonic mean over directions.", "The distance to the next band is the least at one k-point, among the states within 0.1 eV of the edge.", "A density-of-states mass is that of one band with both spins which would hold as many carriers.", "The moments are held in their order, which a real crystal may have lost at 300 K. Another order, even of nearly the same energy, can halve or double a heavy mass.", "Values are capped at 50 mₑ. A heavier mass is only rough, and the interpolation's noise can make it far too light.", "Coordinates of k are in the reciprocal axes of the conventional cell.", "The remaining notes are on the crystal's structure and ground state.", "Without a U, the gap in r²SCAN+rVV10 of a compound with moments on an open d shell can be several times too narrow.", "r²SCAN+rVV10 can choose the wrong magnetic order, or give one to a crystal that really has none."], "caution": "Some of these results are doubtful; see the notes after them.", "structure": {"cell": {"a": 7.973, "b": 8.393, "c": 9.315, "alpha": 82.02, "beta": 73.78, "gamma": 77.41}, "sites": [["Co", "1a", 0, 0, 0], ["C", "2i", 0.0014, 0.7981, 0.7333], ["C", "2i", 0.2538, 0.1545, 0.7287], ["C", "2i", 0.2903, 0.4897, 0.8638], ["C", "2i", 0.3438, 0.3636, 0.9612], ["C", "2i", 0.3613, 0.8212, 0.9939], ["C", "2i", 0.3907, 0.94, 0.8659], ["C", "2i", 0.4063, 0.504, 0.2756], ["C", "2i", 0.4148, 0.1706, 0.6269], ["C", "2i", 0.4162, 0.5565, 0.7449], ["C", "2i", 0.4309, 0.9338, 0.3529], ["C", "2i", 0.4433, 0.0513, 0.232], ["C", "2i", 0.4735, 0.6991, 0.0602], ["N", "2i", 0.0156, 0.1481, 0.1523], ["N", "2i", 0.1849, 0.7024, 0.185], ["N", "2i", 0.1925, 0.8162, 0.0737], ["N", "2i", 0.2413, 0.043, 0.8462], ["N", "2i", 0.3557, 0.6303, 0.1785], ["H", "2i", 0.1303, 0.2335, 0.717], ["H", "2i", 0.1502, 0.5397, 0.8769], ["H", "2i", 0.2476, 0.3108, 0.0508], ["H", "2i", 0.302, 0.9248, 0.4295], ["H", "2i", 0.2988, 0.4609, 0.3609], ["H", "2i", 0.3254, 0.1348, 0.2148], ["H", "2i", 0.3709, 0.6561, 0.6694], ["H", "2i", 0.4169, 0.2639, 0.5342], ["Se", "2i", 0.0223, 0.713, 0.564]], "relaxed_in": "r²SCAN+rVV10", "starting_structure": "a measured one from the Crystallography Open Database"}, "values": {"electron_mass_mₑ": 9.4, "electron_masses_by_direction_mₑ": {"at 10° from [011]": 3.9, "at 5° from [11−1]": 24, "at 20° from [1−10]": "over 50"}, "electron_density_of_states_mass_mₑ": 5.4, "effective_density_of_conduction_states_at_300_K_per_cm3": 3.2e+20, "conduction_bottom_at": "zone-boundary point k = (0, 0.5, 0.5)", "distance_to_the_next_conduction_band_of_its_spin_eV": 0.39, "distance_to_the_conduction_bottom_of_the_other_spin_eV": 0.45, "hole_mass_mₑ": 4.9, "hole_masses_by_direction_mₑ": {"at 16° from [111]": 3.4, "at 16° from [1−10]": 3.7, "at 7° from [11−1]": 22}, "hole_density_of_states_mass_mₑ": 2.9, "effective_density_of_valence_states_at_300_K_per_cm3": 1.2e+20, "valence_top_at": "zone-boundary point k = (0, 0.5, 0.5)", "distance_to_the_next_valence_band_of_its_spin_eV": 0.32, "distance_to_the_valence_top_of_the_other_spin_eV": 0.32}, "ground_state": {"method": "r²SCAN+rVV10", "program": "dft", "energy_above_hull_meV_per_atom": 270, "magnetic_order": "ferromagnetic", "kind_of_order_is_decided_in_this_method": false}, "notes_on_the_results": {"notes": ["Electrons, whose edge lies at the zone-boundary point k = (0, 0.5, 0.5): 3.87 mₑ at 10° from [011], 23.7 at 5° from [11−1] and 57 at 20° from [1−10], with a harmonic mean of 9.43. Their density-of-states mass, that of one band with both spins which would hold as many carriers as all their valleys do, is 5.44 mₑ. At the edge's own wavevector, the next band of its spin lies 0.59 eV higher. Among the states within 0.1 eV of the edge, that vertical distance falls to about 0.39 eV. The other spin's edge lies about 0.45 eV higher.", "HSE06 puts the conduction bottom at zone-boundary point k = (0, 0, 0.5), so the electrons' masses may differ from these.", "HSE06 puts the valence top at zone-boundary point k = (0, 0, 0.5), so the holes' masses may differ from these.", "The gap of these bands, 1.33 eV, is well under HSE06's, 2.87, but HSE06 can overstate the gaps of such compounds, so either may be the nearer.", "The remaining notes are on the crystal's structure and ground state.", "The magnetic order is undecided, since the lowest states are too close to rank with confidence. The spins lie 8.0 Å or more apart and hardly couple, so they would be paramagnetic at all but the lowest temperatures.", "The gap depends on the order: in r²SCAN+rVV10 and on the same k-points, another state, with opposed spins and no net moment, has a gap that is 0.06 eV wider.", "With one of its ions in another spin state, the crystal lies lower than in the state to which the values belong."], "on_the_method": {"known_error": "We have no test on magnets or on crystals of molecules or on bands as narrow as its electrons' and holes', whose masses depend strongly on the functional, and whose real carriers often hop as small polarons."}}, "run_times": {"this_property": ["r²SCAN+rVV10 single point with band energies, 4 runs (53 atoms, 80 k-points, spin-polarised): from 1.7 min (bands at 50 k-points) to 7.8 min (bands at 320 k-points) on 16 vCPUs, summing to 15 min.", "BoltzTraP2, band interpolation and Boltzmann transport (53 atoms, 8 bands, 298 irreducible k-points): 3 s on 4 vCPUs (Intel Xeon).", "Together these used 4.1 vCPU-hours."]}}